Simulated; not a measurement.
{"formula": "Ba13Sn8Si6As22", "space_group": "I-42m", "property": "point defect", "of": {"defect": "O on As's site", "site": ["As", "8g", 0.1868, 0, 0.5]}, "method": {"name": "HSE06 supercell at one k-point, with the atoms held where r²SCAN+rVV10 left them after a search in PBEsol, and corrected for its size", "program": "VASP 6.6.1, with our DFT code for the band gap and the permittivities, and pydefect 0.10.1 for the correction"}, "notes": ["Only the nearest neighbours are listed, so longer bonds may be left out.", "A shallow level's depth isn't the hybrid's own, since the model takes its mass and permittivity from the study in r²SCAN."], "caution": "The crystal's structure or ground state is in some doubt; see the notes after the results.", "values": {"host_band_gap_eV": 1.18, "stable_charges": [1, 0], "transition_levels": [{"charges": "+1/0", "above_valence_band_eV": 1.15, "below_conduction_band_eV": 0.02, "kind": "shallow donor"}]}, "structure": {"cell": {"a": 14.488, "c": 13.624}, "sites": [["Ba", "2a", 0, 0, 0], ["Ba", "8i", 0.1675, 0.1675, 0.326], ["Ba", "16j", 0.1255, 0.367, 0.5844], ["Sn", "16j", 0.0497, 0.2279, 0.8334], ["Si", "4d", 0, 0.5, 0.25], ["Si", "8i", 0.0846, 0.0846, 0.5994], ["As", "4e", 0, 0, 0.2844], ["As", "8g", 0.1868, 0, 0.5], ["As", "8i", 0.1695, 0.1695, 0.9738], ["As", "8i", 0.1791, 0.1791, 0.6981], ["As", "16j", 0.0922, 0.3982, 0.3444]], "relaxed_in": "r²SCAN+rVV10", "starting_structure": "a measured one from the Crystallography Open Database"}, "ground_state": {"method": "r²SCAN+rVV10", "program": "our DFT code", "energy_above_hull_meV_per_atom": 0, "magnetic_order": "none"}, "notes_on_the_results": {"notes": ["Charges from +1 to −1 were calculated, in a supercell of 49 atoms whose images lie 12.3 Å apart. There, at one mean-value k-point, away from Γ, VASP relaxed twelve defect structures with PBEsol, and then, with r²SCAN+rVV10, the best at each charge that the defect held. A relaxation stops, often at its first step in the second functional, once it is predicted to gain under 4 meV more in the first or 8 meV in the second, and that gain is counted. One that runs out of steps may have up to 50 meV left. The size correction (after Kumagai and Oba) uses a static permittivity taken as 20 to 23 by axis. In our DFT code's perturbation theory with r²SCAN a polar vibration is too near zero in frequency to fix the permittivity, and that vibration is taken as real and very soft. Of three sites it is on the one that is lowest at a charge of +1, by 0.56 and 1.34 eV in PBEsol. Its other charges were started only there, and on another site its levels may differ. Of the five sites that As has, only three were calculated.", "VASP then ran HSE06 on three of the defect's structures and on the perfect cell, with the atoms held. Those are the states that were stable in r²SCAN or might become so, and the hybrid hasn't tested any other charge. The valence-band top is the perfect cell's highest level, moved by r²SCAN's step from its k-point to the true top, and the gap of 1.2 eV is HSE06's by our DFT code. These values leave out spin–orbit coupling, which narrows the ground state's gap by 0.02 eV.", "As the Fermi level rises through the gap, the defect's charge goes from +1 to 0. (+1/0) is shallow: no deeper state of its electron was found, and a hydrogen-like model with a calculated band mass of 0.78 free-electron masses binds it by roughly 0.024 eV. No negative state was found to be stable in the gap (though the crossing (+1/−1) lies only 0.02 eV inside the conduction band).", "Counting from the valence-band top, the study from r²SCAN+rVV10's energies, in the same gap, has (+1/−1) at 1.08 eV.", "At a charge of +1, it has 2 Si at 1.71 Å, where As had 2 Si at 2.35 Å, and lies 0.8 Å off the site.", "The remaining notes are on the crystal's structure and ground state.", "At its size, the gap in r²SCAN+rVV10 is typically 20 to 40% too narrow, by our tests, and can be under half the real one."], "on_the_method": {"known_error": "Twenty donors' levels were 0.13 eV from measured ones on average, but the eight deeper than 0.1 eV were 0.3 off and the worst 1.2."}}, "run_times": {"this_property": ["Our DFT code, r²SCAN single point (49 atoms, 2×2×2 k-mesh): 42 s on 4 vCPUs (AMD EPYC).", "Our DFT code, r²SCAN single point (49 atoms, 3×3×3 k-mesh): 23 s on 16 vCPUs (AMD EPYC).", "Our DFT code, r²SCAN single point with band energies, 4 runs (49 atoms): from 41 s (3×3×3 k-mesh, bands at 4 k-points) to 87 s (2×2×2 k-mesh, bands at 30 k-points) on 16 vCPUs, summing to 4.3 min.", "Our DFT code, HSE06 single point with band energies (49 atoms, 4 k-points, bands at 1 k-point): 15 min on 32 vCPUs (Intel Xeon).", "Our DFT code, r²SCAN DFPT Γ-point phonons, permittivity and Born charges with their ground state (49 atoms, 3×3×3 k-mesh, further k-points of its own for the field's response): 40 min on 16 vCPUs (Intel Xeon).", "Our DFT code, r²SCAN DFPT Γ-point phonons with their ground state (49 atoms, 4×4×4 k-mesh): 44 min on 16 vCPUs (Intel Xeon).", "pydefect, finite-size charge corrections, 13 runs: 2 s each on 4 vCPUs (AMD EPYC), summing to 26 s.", "Its runs, timed or not, include those on the perfect crystal, and the semilocal search for the defect's structures."]}}